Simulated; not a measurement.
{"material": "amorphous Ta₂O₅", "defect": "P in place of Ta", "method": "These results are calculated by density functional theory, in the hybrid HSE06 unless a key names another functional. The film is modelled by 6 periodic cells, with no surface, which were chosen from 8 for a low energy and a wide gap. First the learned potential PET-MAD-S 1.6 quenched them from the melt at about 70 K/ps, with springs to keep hot anions from pairing. r²SCAN then aged each by keeping whichever of over 100 local disturbances lowered it, and r²SCAN+rVV10 relaxed it to zero stress. Plain r²SCAN then relaxed its atoms once more. Each site is a random Ta atom of a cell. The film only relaxes about the defect, and isn't melted or annealed with it, so an impurity that was there during growth may be bonded otherwise. Our plane-wave PAW DFT code relaxed each charge at fixed volume and spin, first in r²SCAN (500 eV) from distorted starts and from the neighbouring charges' structures, and then in HSE06 (450 eV) from the best of those, at Γ. Spin–orbit coupling and zero-point motion are left out. Charged cells have Kumagai and Oba's correction, and vertical levels that of Gake et al., both in our own code, with the film's dielectric constants from perturbation theory in r²SCAN, at Γ in one to three of its cells.", "known_error": "In our tests, mostly on vacancies, H and main-group guests in oxides and nitrides, a site's thermodynamic level in HSE06 moved by 0.05 eV in VASP at the same structures (root mean square), by 0.2 in a cell four times as large, and by 0.2 with 60% more starts, which moved a mean of six sites by 0.1. Most hardly moved, and a few by 1 eV or more. Those starts moved HSE06's vertical levels by 0.4 eV, and formation energies in both HSE06 and r²SCAN by 0.2, apart from two sites in Si₃N₄. Where we compared them, HSE06's gaps of such cells lay from about 1.5 eV under measured ones (SiO₂ and AlN) to about 1 over (Nb₂O₅), so whether a level near an edge is in a real film's gap isn't settled.", "check_against_measurements": "In HSE06, eleven vertical levels in amorphous oxides were 0.9 eV from measured absorption, photoemission and detrapping energies (root mean square), which misses our bar of 0.6, though an absorption also has the attraction that these leave out. The error in a change was 1.2 eV, against 2.1 for predicting none. HSE06's thermodynamic levels in two silicate glasses failed against redox potentials in melts: under 80% of pairs were in order, and changes were worse than predicting none. A melt compensates each charge and these cells don't, and the errors follow the defect's charge, by about 1 eV for each unit.", "definitions": "A level is the Fermi level at which two relaxed charges are equal in energy, whatever barrier lies between them. A vertical level keeps the atoms of its first charge, and has no attraction between electron and hole. Each method's edges are its own highest filled and lowest empty levels of the same cell with nothing added. They can be tail states, and they and the film's own traps can lie on the miscoordinated atoms that a fast quench leaves. U is the level at which a charge gains an electron less that at which it loses one. It is given only at sites where every carrier is on or beside the defect, and the spin on the P changes in both steps with no bond between anions made or broken, so its mean needn't be the difference of the mean levels. A carrier counts as spread if under about half of it lies in a sphere of 15 atoms' volume. So small a cell can't hold a shallow, hydrogen-like state. A state with no unpaired electron is spin-restricted. Each method has its own state of each charge, which is the lowest that it found, except that one with a spread carrier has to be 0.7 eV lower to count, and one with a carrier trapped elsewhere 0.5 eV. Charges that weren't tried can be lower, as the film itself can trap further carriers. A bond is any contact within 0.45 Å of the covalent radii's sum that no third atom bridges at over 80°. Formation energies have the Fermi level at the method's own valence edge, and exchange atoms with black P and bcc Ta. They leave out what the glass itself gained, where undoing the defect shows a gain. If the P held all the change, its formal valence would be the charge plus 5. An atom's spin or share is that in its Voronoi cell.", "charges_tried": ["+1", "0", "−1", "−2"], "site": "3 of 6", "place_angstrom": [2.95, 3.08, 10.59], "bonds_of_the_Ta_that_was_there_in_r2scan": "O at 1.81, O at 1.96, O at 2.00, O at 2.02, O at 2.07, O at 2.11 Å", "the_host_cells_atoms_by_number_of_bonds_in_r2scan": {"O": {"2": 53, "3": 22}, "Ta": {"5": 11, "6": 16, "7": 3}}, "structure_before_relaxing_made_from_the_r2scan_host": {"lattice_angstrom": [[11.624, -0.407, 0.183], [-0.397, 11.579, -0.076], [0.184, -0.077, 10.814]], "positions_angstrom": {"O1": [2.91, 5.74, 5.23], "O2": [9.47, 3.87, 9.41], "O3": [9.46, 6.57, 5.04], "O4": [4.05, 11.35, 11.11], "O5": [1.87, 8.79, 4.01], "O6": [4.8, 4.68, 3.79], "O7": [8.58, 9.22, 6.25], "O8": [9.9, 10.97, 2.96], "O9": [0.18, 5.49, 5.6], "O10": [2.19, 9.93, 1.69], "O11": [-0.23, 8.32, 6.18], "O12": [9.39, 3.57, 1.46], "O13": [-0.16, 4.14, 3.32], "O14": [2.23, 11.22, 5.72], "O15": [3.24, 1.93, 1.43], "O16": [4.48, 6.99, 6.96], "O17": [4.44, 8.81, 9.88], "O18": [5.48, 8.97, 5.09], "O19": [1.56, 3.87, 1.14], "O20": [4.92, 6.21, 9.63], "O21": [5.24, 0.93, 8.6], "O22": [9.74, 9.31, 0.92], "O23": [8.48, 1.84, 3.33], "O24": [10.16, 2.31, 7.24], "O25": [7.59, 8.34, 3.46], "O26": [4.18, 1.59, 3.75], "O27": [10.09, -0.37, 7.92], "O28": [4.41, 3.44, 9.27], "O29": [1.49, 6.33, 2.96], "O30": [11.2, 1.51, 1.53], "O31": [-0.09, 6.08, 8.19], "O32": [5.13, 4.33, 6.66], "O33": [-0.27, 8.4, 2.58], "O34": [5.94, 2.55, 2.35], "O35": [7.23, 10.84, 2.43], "O36": [6.73, 3.68, 8.77], "O37": [1.76, 13.21, -1.05], "O38": [2.32, 7.27, 9.05], "O39": [6.88, 7.98, 7.79], "O40": [6.9, 8.16, 10.64], "O41": [7.65, 4.67, 3.51], "O42": [7.25, 4.02, 0.59], "O43": [9.58, 0.05, 10.85], "O44": [4.47, 10.83, 3.06], "O45": [11.07, 4.9, 0.4], "O46": [9.02, 6.4, 2.07], "O47": [0.69, 7.58, 11.17], "O48": [9.08, 4.74, 6.98], "O49": [2.39, 8.75, 6.8], "O50": [6.99, 10.84, 4.9], "O51": [8.37, 1.56, 9.04], "O52": [4.29, 4.05, 0.85], "O53": [3.9, 2.04, 6.41], "O54": [9.53, 7.35, 7.84], "O55": [-0.35, 10.74, 5.89], "O56": [5.95, 5.96, 11.87], "O57": [0.88, 0.93, 7.91], "O58": [3.18, -1.08, 8.9], "O59": [7.08, 11.04, 7.51], "O60": [3.07, 7.34, 1.13], "O61": [5.25, 8.53, 2.11], "O62": [0.72, -0.31, 0.19], "O63": [7.61, 5.75, 9.79], "O64": [0.04, 9.92, 8.49], "O65": [0.96, 2.04, 5.49], "O66": [4.92, 9.73, 7.63], "O67": [6.52, 6.42, 5.03], "O68": [2.02, 0.41, 3.39], "O69": [6.92, -0.78, 10.13], "O70": [1.96, 4.55, 9.61], "O71": [7.03, 2.34, 6.74], "O72": [9.84, 0.5, 5.37], "O73": [8.9, 9.35, 9.11], "O74": [9.72, 6.78, 10.38], "O75": [2.49, 3.43, 3.85], "Ta76": [10.29, 7.63, 1.27], "Ta77": [10.3, 11.22, 1.13], "Ta78": [0.98, 6.12, 9.67], "Ta79": [8.75, 0.09, 3.91], "Ta80": [5.81, 4.73, 10.26], "Ta81": [4.82, 5.68, 5.52], "Ta82": [10.14, 9.24, 7.38], "Ta83": [10.43, 6.03, 6.7], "Ta84": [1.26, 9.54, 5.57], "Ta85": [11.37, 3.35, 1.74], "Ta86": [1.44, 5.05, 4.26], "Ta87": [9.15, 4.9, 10.83], "Ta88": [5.32, 2.56, 7.62], "Ta89": [5.12, -0.74, 9.55], "Ta90": [1.64, 8.18, 2.1], "Ta91": [7.98, 7.63, 9.27], "Ta92": [4.91, 7.6, 0.51], "Ta93": [6.03, 9.7, 3.36], "Ta94": [8.53, -0.27, 9.2], "Ta95": [7.65, 3.27, 2.39], "Ta96": [1.54, -0.26, 9.19], "Ta97": [6.67, 9.5, 6.53], "Ta98": [4.18, 3.25, 2.73], "Ta99": [2.67, 1.37, 5.02], "Ta100": [3.47, 0.06, 2.2], "Ta101": [11.16, 0.83, 6.7], "Ta102": [8.04, 6.6, 3.88], "Ta103": [8.47, 3.08, 7.84], "Ta104": [3.69, 8.22, 8.07], "P105": [2.95, 3.08, 10.59]}}, "gap_in_hse06_ev": 4.79, "gap_in_r2scan_ev": 3.71, "levels": [{"charges": "+1/0", "above_valence_edge_in_hse06_ev": 0.77, "below_conduction_edge_in_hse06_ev": 4.03, "above_valence_edge_in_r2scan_ev": -0.02, "notes_on_hse06": ["Here the spin changes on the atoms beside the P, and hardly on the P itself."]}, {"charges": "0/−1", "above_valence_edge_in_hse06_ev": 4.67, "below_conduction_edge_in_hse06_ev": 0.12, "above_valence_edge_in_r2scan_ev": 3.74, "notes_on_hse06": ["Here a carrier lies mainly on the film's atoms beyond the defect's first neighbours at charge −1, in a trap that the film has anyway or that the defect made."]}, {"charges": "−1/−2", "above_valence_edge_in_hse06_ev": 3.71, "below_conduction_edge_in_hse06_ev": 1.08, "above_valence_edge_in_r2scan_ev": 3.02, "notes_on_hse06": ["Here a carrier lies mainly on the film's atoms beyond the defect's first neighbours at charge −1, in a trap that the film has anyway or that the defect made."]}, {"charges": "0/−2", "above_valence_edge_in_hse06_ev": 4.19, "below_conduction_edge_in_hse06_ev": 0.6, "above_valence_edge_in_r2scan_ev": 3.38}], "vertical_levels": [{"from_charge": "+1", "to_charge": "0", "above_valence_edge_in_hse06_ev": 2.65, "below_conduction_edge_in_hse06_ev": 2.14}, {"from_charge": "−2", "to_charge": "−1", "above_valence_edge_in_hse06_ev": 0.97, "below_conduction_edge_in_hse06_ev": 3.83}], "states_in_hse06": [{"charge": "+1", "unpaired_electrons": 1, "carriers": "on or beside the defect", "lowest_of_the_charges_tried_at_fermi_levels": "below 0.77 eV", "formation_energy_in_r2scan_ev": 3.54, "correction_included_in_hse06_ev": -0.15, "bonds_of_the_added_P": "O at 1.49, O at 1.55, O at 1.56, O at 1.57 Å", "atoms_with_most_spin": [{"atom": "O28", "spin": 0.78, "from_the_added_atom_angstrom": 2.7, "bonds": "Ta at 2.08, Ta at 2.09 Å"}, {"atom": "O52", "spin": 0.15, "from_the_added_atom_angstrom": 1.6, "bonds": "P at 1.56, Ta at 2.11 Å"}], "other_minima": [{"uncorrected_energy_over_this_in_hse06_ev": -0.37, "unpaired_electrons": 1, "carriers": "some trapped elsewhere in the film"}], "unpaired_electrons_tried_in_either_method": [1], "starts": {"HSE06": 4, "r²SCAN": 13}, "largest_force_ev_per_angstrom": 0.015, "relaxed_positions_of_atoms_that_moved_over_0.15_angstrom": {"O1": [2.94, 5.15, 5.72], "O4": [4.05, 11.17, 11.14], "O5": [1.89, 8.85, 4.34], "O6": [4.59, 4.73, 3.64], "O10": [2.09, 9.8, 1.86], "O11": [-0.24, 8.35, 6.33], "O13": [0.05, 4.33, 3.15], "O14": [2.17, 11.25, 6.05], "O15": [3.37, 1.72, 1.75], "O16": [4.57, 6.93, 6.65], "O19": [1.65, 3.71, 0.97], "O20": [5.01, 6.44, 9.32], "O21": [5.36, 1.06, 8.77], "O22": [10.12, 9.27, 1.1], "O26": [4.49, 1.73, 4.25], "O28": [4.41, 4.0, 8.51], "O29": [2.09, 6.29, 3.45], "O32": [5.54, 4.17, 6.37], "O33": [0.09, 7.75, 2.35], "O34": [5.87, 2.68, 2.15], "O37": [1.83, 13.59, -0.93], "O38": [2.5, 6.93, 8.86], "O42": [7.2, 4.14, 0.51], "O43": [9.64, -0.09, 10.89], "O47": [0.49, 7.69, 10.48], "O49": [2.5, 8.71, 7.1], "O52": [3.87, 3.82, -0.12], "O53": [3.88, 1.98, 6.63], "O56": [5.51, 5.77, 11.65], "O57": [0.7, 1.21, 8.1], "O58": [3.22, -0.57, 8.85], "O62": [0.83, -0.1, 0.25], "O63": [7.53, 5.74, 9.64], "O64": [0.16, 10.12, 8.46], "O67": [6.52, 6.38, 4.81], "O68": [2.33, 0.32, 3.64], "O70": [1.87, 4.37, 9.51], "O71": [7.2, 2.22, 6.75], "O74": [9.53, 6.83, 10.37], "O75": [2.41, 3.19, 3.97], "Ta76": [10.48, 7.51, 1.06], "Ta78": [0.98, 6.13, 9.49], "Ta80": [5.7, 4.82, 9.95], "Ta81": [4.89, 5.5, 5.37], "Ta84": [1.32, 9.55, 5.96], "Ta86": [1.57, 4.9, 4.52], "Ta88": [5.46, 2.49, 7.55], "Ta90": [1.89, 8.04, 2.55], "Ta96": [1.53, 0.01, 9.23], "Ta98": [4.15, 2.94, 2.96], "Ta99": [2.71, 1.33, 5.21], "Ta100": [3.5, -0.18, 2.18], "Ta104": [3.97, 7.93, 8.07], "P105": [2.57, 3.34, 10.43]}}, {"charge": "0", "unpaired_electrons": 0, "lowest_of_the_charges_tried_at_fermi_levels": "above 0.77 eV and below 4.19 eV", "formation_energy_in_r2scan_ev": 3.52, "bonds_of_the_added_P": "O at 1.48, O at 1.54, O at 1.57, O at 1.59 Å", "unpaired_electrons_tried_in_either_method": [0], "starts": {"HSE06": 1, "r²SCAN": 11}, "largest_force_ev_per_angstrom": 0.033, "relaxed_positions_of_atoms_that_moved_over_0.15_angstrom": {"O1": [2.83, 5.06, 5.74], "O4": [4.18, 11.23, 11.21], "O5": [1.89, 8.93, 4.39], "O6": [4.31, 4.73, 3.54], "O8": [9.89, 11.27, 2.91], "O10": [2.27, 9.87, 1.88], "O13": [-0.18, 4.34, 3.32], "O14": [2.13, 11.31, 6.0], "O15": [3.0, 1.66, 1.46], "O16": [4.5, 6.85, 6.64], "O19": [1.83, 4.04, 1.63], "O20": [4.96, 6.35, 9.31], "O21": [5.38, 1.0, 8.66], "O22": [10.13, 9.38, 1.08], "O23": [8.06, 1.85, 3.24], "O26": [4.12, 1.64, 3.61], "O28": [4.21, 3.69, 8.64], "O29": [1.99, 6.4, 3.52], "O30": [11.33, 1.69, 1.43], "O32": [5.46, 4.09, 6.22], "O33": [0.12, 7.94, 2.33], "O34": [5.58, 2.92, 2.05], "O37": [2.07, 13.61, -1.21], "O38": [2.5, 6.95, 8.9], "O41": [7.52, 4.73, 3.25], "O42": [7.17, 4.03, 0.37], "O44": [4.61, 10.85, 3.14], "O46": [9.17, 6.49, 2.12], "O47": [0.46, 7.68, 10.51], "O49": [2.54, 8.72, 7.1], "O52": [3.96, 3.8, 0.13], "O53": [4.06, 1.85, 6.29], "O56": [5.62, 5.79, 11.65], "O57": [0.7, 1.24, 8.04], "O58": [3.29, -0.62, 8.87], "O62": [0.82, -0.09, 0.07], "O64": [0.31, 10.11, 8.26], "O67": [6.39, 6.34, 4.75], "O68": [2.11, 0.2, 3.58], "O70": [2.0, 4.37, 9.7], "O71": [7.21, 2.19, 6.71], "O72": [9.75, 0.62, 5.33], "O74": [9.52, 6.79, 10.46], "O75": [2.3, 3.16, 3.94], "Ta76": [10.44, 7.61, 1.11], "Ta77": [10.42, 11.4, 1.12], "Ta80": [5.75, 4.79, 9.96], "Ta81": [4.76, 5.42, 5.27], "Ta84": [1.31, 9.61, 6.01], "Ta85": [11.61, 3.51, 1.75], "Ta86": [1.49, 4.92, 4.47], "Ta88": [5.46, 2.43, 7.42], "Ta90": [1.93, 8.16, 2.58], "Ta95": [7.4, 3.29, 2.19], "Ta96": [1.59, 0.02, 9.1], "Ta98": [3.65, 3.19, 2.4], "Ta104": [3.97, 7.9, 8.04], "P105": [3.15, 3.35, 9.75]}}, {"charge": "−1", "unpaired_electrons": 1, "carriers": "some trapped elsewhere in the film", "formation_energy_in_r2scan_ev": 7.26, "correction_included_in_hse06_ev": 0.21, "bonds_of_the_added_P": "O at 1.48, O at 1.54, O at 1.57, O at 1.59 Å", "atoms_with_most_spin": [{"atom": "Ta83", "spin": 0.46, "from_the_added_atom_angstrom": 6.3, "bonds": "O at 1.91, O at 1.97, O at 1.99, O at 2.01, O at 2.07, O at 2.14 Å"}], "other_minima": [{"uncorrected_energy_over_this_in_hse06_ev": 0.69, "unpaired_electrons": 1, "carriers": "on or beside the defect"}, {"uncorrected_energy_over_this_in_hse06_ev": 0.92, "unpaired_electrons": 1, "carriers": "on or beside the defect"}], "unpaired_electrons_tried_in_either_method": [1], "starts": {"HSE06": 3, "r²SCAN": 25}, "largest_force_ev_per_angstrom": 0.042, "relaxed_positions_of_atoms_that_moved_over_0.15_angstrom": {"O1": [2.83, 5.05, 5.73], "O3": [9.31, 6.54, 5.07], "O4": [4.17, 11.22, 11.21], "O5": [1.91, 8.91, 4.37], "O6": [4.29, 4.71, 3.53], "O8": [9.9, 11.25, 2.92], "O10": [2.26, 9.85, 1.88], "O13": [-0.2, 4.32, 3.31], "O14": [2.13, 11.3, 6.0], "O15": [2.99, 1.65, 1.46], "O16": [4.48, 6.83, 6.63], "O19": [1.82, 4.02, 1.62], "O20": [4.97, 6.34, 9.31], "O22": [10.12, 9.37, 1.08], "O23": [8.07, 1.83, 3.24], "O26": [4.12, 1.63, 3.61], "O28": [4.21, 3.69, 8.65], "O29": [1.95, 6.38, 3.52], "O30": [11.31, 1.67, 1.44], "O32": [5.46, 4.1, 6.23], "O33": [0.1, 7.94, 2.36], "O34": [5.58, 2.9, 2.05], "O36": [6.66, 3.62, 8.65], "O37": [2.07, 13.61, -1.2], "O38": [2.51, 6.96, 8.88], "O41": [7.52, 4.69, 3.27], "O42": [7.17, 4.03, 0.38], "O44": [4.61, 10.84, 3.13], "O47": [0.48, 7.68, 10.55], "O49": [2.54, 8.73, 7.09], "O52": [3.95, 3.79, 0.15], "O53": [4.06, 1.86, 6.29], "O56": [5.62, 5.79, 11.65], "O57": [0.7, 1.23, 8.07], "O58": [3.27, -0.64, 8.88], "O62": [0.83, -0.09, 0.1], "O64": [0.27, 10.11, 8.32], "O67": [6.33, 6.35, 4.7], "O68": [2.1, 0.18, 3.58], "O70": [2.01, 4.37, 9.7], "O71": [7.19, 2.17, 6.7], "O72": [9.76, 0.63, 5.33], "O74": [9.53, 6.79, 10.44], "O75": [2.28, 3.13, 3.93], "Ta76": [10.43, 7.59, 1.11], "Ta77": [10.42, 11.39, 1.13], "Ta80": [5.76, 4.79, 9.97], "Ta81": [4.75, 5.42, 5.27], "Ta84": [1.32, 9.6, 5.99], "Ta85": [11.59, 3.5, 1.74], "Ta86": [1.47, 4.89, 4.47], "Ta88": [5.46, 2.42, 7.41], "Ta90": [1.91, 8.14, 2.58], "Ta95": [7.4, 3.27, 2.19], "Ta96": [1.58, 0.01, 9.13], "Ta98": [3.64, 3.18, 2.39], "Ta104": [3.97, 7.9, 8.04], "P105": [3.16, 3.34, 9.76]}}, {"charge": "−2", "unpaired_electrons": 0, "carriers": "on or beside the defect", "lowest_of_the_charges_tried_at_fermi_levels": "above 4.19 eV", "formation_energy_in_r2scan_ev": 10.28, "correction_included_in_hse06_ev": 0.61, "bonds_of_the_added_P": "O at 1.61, O at 1.65, O at 1.65 Å", "other_minima": [{"uncorrected_energy_over_this_in_hse06_ev": 0.12, "unpaired_electrons": 0}], "unpaired_electrons_tried_in_either_method": [0, 2], "starts": {"HSE06": 2, "r²SCAN": 39}, "largest_force_ev_per_angstrom": 0.028, "relaxed_positions_of_atoms_that_moved_over_0.15_angstrom": {"O1": [2.85, 5.25, 5.49], "O4": [4.12, 11.2, 11.22], "O6": [4.54, 4.65, 3.52], "O8": [9.76, 10.82, 3.04], "O10": [2.04, 9.9, 1.75], "O13": [-0.04, 4.3, 3.06], "O15": [3.12, 1.69, 1.43], "O16": [4.52, 6.81, 6.74], "O20": [4.87, 6.44, 9.46], "O22": [10.08, 9.24, 1.02], "O28": [4.46, 3.81, 8.78], "O29": [1.87, 6.32, 3.14], "O30": [10.99, 1.46, 1.94], "O32": [5.49, 4.14, 6.24], "O33": [-0.22, 7.96, 2.64], "O37": [-0.24, 14.64, -0.56], "O43": [9.6, -0.1, 10.95], "O45": [10.95, 5.2, 0.48], "O47": [0.78, 7.71, 11.1], "O49": [2.56, 8.71, 6.89], "O51": [8.53, 1.54, 9.14], "O52": [4.41, 3.92, 0.61], "O55": [-0.24, 10.75, 6.03], "O56": [5.81, 5.98, 11.69], "O57": [0.9, 1.03, 8.12], "O58": [3.13, -0.71, 8.99], "O62": [0.73, -0.01, 0.21], "O64": [0.05, 9.76, 8.55], "O67": [6.33, 6.45, 4.71], "O68": [1.98, 0.3, 3.5], "O70": [1.9, 4.76, 9.66], "O71": [7.18, 2.27, 6.81], "O74": [9.61, 6.88, 10.35], "O75": [2.39, 3.24, 3.74], "Ta76": [10.39, 7.47, 1.24], "Ta78": [0.92, 6.33, 9.62], "Ta80": [5.67, 4.71, 10.11], "Ta81": [4.77, 5.44, 5.27], "Ta84": [1.4, 9.52, 5.72], "Ta85": [11.28, 3.27, 1.53], "Ta96": [1.37, -0.35, 9.21], "Ta98": [3.96, 3.16, 2.35], "Ta104": [3.96, 7.93, 8.07], "P105": [1.92, 3.27, 10.36]}}]}